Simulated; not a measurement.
{"formula": "BaPdAuIn2", "space_group": "P4/nmm", "property": "Bader charges", "method": {"name": "r²SCAN, with Bader's analysis of the density", "program": "our DFT code", "known_error": "In our tests on over 100 crystals, our DFT code's and VASP's mean charges of an element differed by 0.01 e in the median, and by about 0.3 e at most, in perchlorates, where our DFT code's match a calculation with all the electrons."}, "notes": ["A Bader charge is not an oxidation state: in a salt it's usually smaller, and in an alloy it also counts how the atoms share the space.", "Our own script averages the atoms' charges, and gives any maximum of the density on a bond between two like atoms of a non-metal or metalloid to those atoms.", "Electrons between the atoms, as in an electride, count as an atom's unless the density has a maximum there.", "The values leave out spin–orbit coupling."], "structure": {"origin_choice": 2, "cell": {"a": 4.823, "c": 10.995}, "sites": [["Ba", "2c", 0.25, 0.25, 0.2385], ["Pd", "2a", 0.75, 0.25, 0], ["Au", "2c", 0.25, 0.25, 0.6369], ["In", "2b", 0.75, 0.25, 0.5], ["In", "2c", 0.25, 0.25, 0.8909]], "relaxed_in": "r²SCAN", "starting_structure": "a calculated one from the Open Quantum Materials Database"}, "values": {"mean_charges_e": {"Ba": 1.32, "Pd": -0.79, "Au": -1.18, "In": 0.32}, "mean_basin_volumes_Å3": {"Ba": 27.2, "Pd": 24.3, "Au": 30.8, "In": 22.8}}, "ground_state": {"method": "r²SCAN", "program": "our DFT code", "energy_above_hull_meV_per_atom": 2, "magnetic_order": "none"}, "run_times": {"this_property": ["Our DFT code, r²SCAN single point with Bader charges (10 atoms, 384 k-points): 27 s on 4 vCPUs (AMD EPYC)."]}}